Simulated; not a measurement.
{"formula": "Y2NCl3", "space_group": "Pbcn", "property": "phonon spectrum", "method": {"name": "harmonic phonons by finite displacements in r²SCAN", "program": "The DFT code for the forces and phonopy 4.13 for the interpolation, with our own scripts for the force constants and sums", "known_error": "In our tests of r²SCAN on insulators without moments, the highest optical frequency at Γ, without any longitudinal shift, was typically 1.3% from the measured one (91 crystals) and the entropy at 298 K 1.2% (62), with nine in ten within about 6 and 4%, but one soft polar mode was 30% too low."}, "notes": ["The force constants are from frozen waves at 8 distinct wavevectors, on a superlattice that is at least 12 Å across.", "The LO–TO splitting is from Born charges and ε∞ found by perturbation theory with r²SCAN.", "The sums over the modes are given whether or not the crystal survives to each temperature, and leave out anharmonicity and thermal expansion.", "An instability between the calculated wavevectors could be missed, as could a weak one to a uniform strain.", "The Debye temperature is that of a Debye spectrum with the same mean frequency, and can lie far from the usual one, which rests on the sound waves.", "The dispersion's lines are in the reciprocal axes of the conventional cell, and run from Γ up to the wave that doubles the primitive cell. A point with * is interpolated, which is least sure for the lowest branches, and can make a real mode imaginary. At ζ = 0 the longitudinal modes have their shift for that direction.", "Wavevectors q are in the reciprocal axes of the conventional cell.", "The remaining notes are on the crystal's structure and ground state.", "The gap of a halide in r²SCAN is typically 25 to 35% too narrow, by our tests."], "structure": {"cell": {"a": 12.832, "b": 6.686, "c": 6.115}, "sites": [["Y", "8d", 0.0915, 0.1706, 0.0086], ["N", "4c", 0, 0.9869, 0.25], ["Cl", "4c", 0, 0.4922, 0.25], ["Cl", "8d", 0.2236, 0.1345, 0.3865]], "relaxed_in": "r²SCAN", "starting_structure": "a calculated one from the Materials Cloud three-dimensional crystals database, as copied in the data set Massive Atomic Diversity"}, "values": {"has_imaginary_modes": false, "highest_frequency_cm-1": 636, "optical_frequencies_at_gamma_cm-1": [45, 54, 56, 58, 58, 67, 71, 74, 89, 97, 97, 98, 106, 111, 114, 117, 124, 124, 125, 127, 129, 138, 139, 139, 141, 144, 150, 150, 150, 157, 159, 162, 171, 172, 179, 181, 182, 184, 191, 196, 200, 205, 219, 222, 230, 230, 233, 237, 241, 246, 248, 250, 256, 275, 296, 296, 321, 410, 411, 430, 431, 432, 432, 507, 515, 538, 591, 631, 636], "frequencies_at_zone_boundary_cm-1": {"q = (1/2, 0, 0)": [30, 30, 37, 37, 58, 58, 65, 65, 69, 69, 69, 69, 97, 97, 100, 100, 104, 104, 122, 122, 126, 126, 132, 132, 136, 136, 139, 139, 147, 147, 151, 151, 157, 157, 172, 172, 179, 179, 181, 181, 191, 191, 199, 199, 213, 213, 222, 222, 234, 234, 237, 237, 253, 253, 260, 260, 296, 296, 314, 314, 411, 411, 432, 432, 432, 432, 511, 511, 591, 591, 634, 634], "q = (0, 1/2, 0)": [39, 39, 63, 63, 71, 71, 78, 78, 85, 85, 92, 92, 97, 97, 100, 100, 108, 108, 122, 122, 132, 132, 134, 134, 144, 144, 144, 144, 152, 152, 159, 159, 159, 159, 161, 161, 164, 164, 196, 196, 196, 196, 200, 200, 218, 218, 224, 224, 231, 231, 234, 234, 240, 240, 247, 247, 296, 296, 300, 300, 415, 415, 430, 430, 432, 432, 556, 556, 557, 557, 635, 635], "q = (1/2, 1/2, 0)": [39, 39, 62, 62, 68, 68, 80, 80, 82, 82, 88, 88, 94, 94, 105, 105, 117, 117, 128, 128, 131, 131, 133, 133, 137, 137, 148, 148, 153, 153, 154, 154, 157, 157, 164, 164, 165, 165, 195, 195, 197, 197, 197, 197, 216, 216, 219, 219, 232, 232, 238, 238, 246, 246, 247, 247, 296, 296, 299, 299, 415, 415, 430, 430, 432, 432, 539, 539, 572, 572, 635, 635], "q = (0, 0, 1/2)": [44, 44, 52, 52, 75, 75, 81, 81, 85, 85, 98, 98, 105, 105, 113, 113, 117, 117, 125, 125, 129, 129, 130, 130, 151, 151, 154, 154, 157, 157, 165, 165, 170, 170, 170, 170, 176, 176, 179, 179, 180, 180, 196, 196, 220, 220, 224, 224, 232, 232, 235, 235, 245, 245, 251, 251, 253, 253, 272, 272, 437, 437, 438, 438, 504, 504, 519, 519, 588, 588, 616, 616], "q = (1/2, 0, 1/2)": [52, 52, 52, 52, 75, 75, 75, 75, 87, 87, 87, 87, 115, 115, 115, 115, 117, 117, 117, 117, 135, 135, 135, 135, 148, 148, 148, 148, 162, 162, 162, 162, 169, 169, 169, 169, 178, 178, 178, 178, 190, 190, 190, 190, 221, 221, 221, 221, 233, 233, 233, 233, 246, 246, 246, 246, 265, 265, 265, 265, 438, 438, 438, 438, 511, 511, 511, 511, 602, 602, 602, 602], "q = (0, 1/2, 1/2)": [70, 70, 70, 70, 88, 88, 88, 88, 98, 98, 98, 98, 107, 107, 107, 107, 120, 120, 120, 120, 127, 127, 127, 127, 150, 150, 150, 150, 165, 165, 165, 165, 171, 171, 171, 171, 179, 179, 179, 179, 189, 189, 189, 189, 231, 231, 231, 231, 236, 236, 236, 236, 240, 240, 240, 240, 262, 262, 262, 262, 444, 444, 444, 444, 519, 519, 519, 519, 590, 590, 590, 590], "q = (1/2, 1/2, 1/2)": [71, 71, 71, 71, 87, 87, 87, 87, 103, 103, 103, 103, 108, 108, 108, 108, 116, 116, 116, 116, 129, 129, 129, 129, 145, 145, 145, 145, 165, 165, 165, 165, 171, 171, 171, 171, 180, 180, 180, 180, 192, 192, 192, 192, 231, 231, 231, 231, 233, 233, 233, 233, 239, 239, 239, 239, 263, 263, 263, 263, 444, 444, 444, 444, 519, 519, 519, 519, 590, 590, 590, 590]}, "dispersion_cm-1": {"(ζ, 0, 0)": {"ζ = 0": [0, 0, 0, 45, 54, 56, 58, 58, 67, 71, 74, 89, 97, 97, 100, 106, 111, 114, 117, 124, 124, 125, 129, 133, 138, 139, 139, 141, 144, 150, 150, 150, 157, 159, 162, 171, 172, 179, 181, 184, 191, 192, 196, 200, 205, 219, 222, 230, 230, 233, 237, 241, 248, 250, 256, 275, 296, 296, 304, 321, 410, 411, 431, 432, 432, 433, 507, 515, 591, 591, 631, 636], "ζ = 1/4*": [16, 20, 35, 41, 49, 57, 58, 60, 68, 70, 72, 92, 95, 97, 98, 101, 106, 109, 120, 124, 125, 125, 133, 133, 136, 137, 139, 139, 145, 149, 150, 151, 155, 161, 170, 171, 172, 180, 181, 183, 191, 191, 197, 200, 208, 218, 221, 227, 233, 233, 236, 240, 251, 252, 256, 270, 296, 296, 308, 319, 410, 411, 431, 432, 432, 433, 508, 514, 591, 591, 632, 635], "ζ = 1/2": [30, 30, 37, 37, 58, 58, 65, 65, 69, 69, 69, 69, 97, 97, 100, 100, 104, 104, 122, 122, 126, 126, 132, 132, 136, 136, 139, 139, 147, 147, 151, 151, 157, 157, 172, 172, 179, 179, 181, 181, 191, 191, 199, 199, 213, 213, 222, 222, 234, 234, 237, 237, 253, 253, 260, 260, 296, 296, 314, 314, 411, 411, 432, 432, 432, 432, 511, 511, 591, 591, 634, 634]}, "(0, ζ, 0)": {"ζ = 0": [0, 0, 0, 45, 54, 56, 58, 58, 67, 74, 75, 89, 97, 97, 98, 106, 111, 114, 117, 124, 124, 125, 127, 129, 138, 139, 139, 141, 144, 150, 150, 150, 157, 159, 162, 171, 172, 181, 182, 184, 191, 192, 196, 205, 209, 222, 230, 230, 233, 237, 241, 246, 248, 250, 256, 273, 275, 296, 296, 321, 410, 411, 430, 431, 432, 432, 515, 538, 561, 591, 631, 636], "ζ = 1/4*": [24, 37, 44, 61, 63, 64, 68, 68, 76, 81, 85, 91, 91, 92, 104, 105, 114, 115, 117, 120, 127, 128, 129, 130, 135, 141, 142, 146, 148, 148, 151, 155, 157, 159, 162, 169, 172, 175, 183, 187, 195, 199, 200, 206, 210, 223, 225, 230, 232, 235, 237, 237, 239, 247, 254, 258, 289, 296, 296, 312, 413, 413, 430, 431, 432, 432, 533, 543, 562, 577, 633, 636], "ζ = 1/2": [39, 39, 63, 63, 71, 71, 78, 78, 85, 85, 92, 92, 97, 97, 100, 100, 108, 108, 122, 122, 132, 132, 134, 134, 144, 144, 144, 144, 152, 152, 159, 159, 159, 159, 161, 161, 164, 164, 196, 196, 196, 196, 200, 200, 218, 218, 224, 224, 231, 231, 234, 234, 240, 240, 247, 247, 296, 296, 300, 300, 415, 415, 430, 430, 432, 432, 556, 556, 557, 557, 635, 635]}, "(0, 0, ζ)": {"ζ = 0": [0, 0, 0, 45, 54, 56, 58, 61, 67, 71, 74, 89, 97, 98, 102, 106, 111, 114, 117, 124, 124, 125, 127, 136, 138, 139, 139, 144, 150, 150, 150, 150, 159, 162, 169, 171, 172, 179, 181, 182, 184, 191, 196, 200, 205, 219, 222, 230, 230, 233, 240, 241, 246, 248, 250, 256, 275, 296, 296, 321, 410, 411, 430, 431, 432, 507, 515, 538, 561, 609, 631, 636], "ζ = 1/4*": [25, 30, 49, 65, 66, 67, 75, 76, 80, 82, 88, 88, 95, 99, 113, 115, 116, 117, 121, 122, 126, 130, 130, 132, 133, 143, 144, 148, 152, 152, 159, 165, 168, 169, 170, 172, 173, 174, 180, 181, 184, 186, 187, 194, 202, 207, 215, 222, 230, 235, 241, 244, 245, 248, 255, 257, 267, 281, 281, 293, 421, 421, 437, 438, 491, 507, 508, 542, 548, 604, 621, 630], "ζ = 1/2": [44, 44, 52, 52, 75, 75, 81, 81, 85, 85, 98, 98, 105, 105, 113, 113, 117, 117, 125, 125, 129, 129, 130, 130, 151, 151, 154, 154, 157, 157, 165, 165, 170, 170, 170, 170, 176, 176, 179, 179, 180, 180, 196, 196, 220, 220, 224, 224, 232, 232, 235, 235, 245, 245, 251, 251, 253, 253, 272, 272, 437, 437, 438, 438, 504, 504, 519, 519, 588, 588, 616, 616]}}, "density_of_states": {"bin_width_cm-1": 40, "percent_of_modes": [1, 9, 16, 17, 18, 11, 9, 3, 0, 0, 5, 2, 3, 2, 2, 3]}, "mean_frequency_cm-1": 218, "mean_frequency_by_element_cm-1": {"Y": 165, "N": 489, "Cl": 164}, "debye_temperature_of_the_mean_frequency_K": 419, "widest_gap_cm-1": 89, "branch_groups": [{"branches": 60, "range_cm-1": [0, 321], "kinetic_energy_percent": {"Cl": 60, "Y": 39}}, {"branches": 12, "range_cm-1": [410, 636], "kinetic_energy_percent": {"N": 94}}], "zero_point_energy_meV_per_atom": 40.6, "vibrational_free_energy_meV_per_atom": {"50 K": 40, "100 K": 37, "200 K": 20, "298 K": -7, "600 K": -129, "1000 K": -350}, "vibrational_entropy_J_per_K_mol_atoms": {"50 K": 3.0, "100 K": 9.9, "200 K": 21.7, "298 K": 30.2, "600 K": 46.5, "1000 K": 59.0}, "isochoric_heat_capacity_J_per_K_mol_atoms": {"50 K": 6.3, "100 K": 13.8, "200 K": 19.9, "298 K": 22.2, "600 K": 24.2, "1000 K": 24.7}, "isochoric_specific_heat_at_298_K_J_per_g_K": 0.447, "mean_on_site_force_constant_N_per_m": {"Y": 178, "N": 208, "Cl": 66}, "rms_displacement_along_one_axis_at_298_K_Å": {"Y": 0.084, "N": 0.085, "Cl": 0.126}, "rms_displacement_along_one_axis_at_0_K_Å": {"Y": 0.039, "N": 0.055, "Cl": 0.06}, "rms_displacement_by_axis_at_298_K_Å": {"Y": {"a": 0.082, "b": 0.086, "c": 0.085}, "N": {"a": 0.084, "b": 0.09, "c": 0.08}, "Cl": {"a": 0.14, "b": 0.122, "c": 0.115}}}, "ground_state": {"method": "r²SCAN", "program": "dft", "energy_above_hull_meV_per_atom": 0, "magnetic_order": "none"}, "notes_on_the_results": {"notes": ["The optical frequencies at Γ are without the shift of the longitudinal modes, which takes none above the highest.", "The zone's boundary is listed only where a wave doubles the cell. The softest mode there has 60% of its kinetic energy on Y and 36% on Cl, and moves the atoms mostly along c. Cl moves furthest."]}, "run_times": {"this_property": ["r²SCAN single point (24 atoms, 32 k-points): 29 s on 4 vCPUs (AMD EPYC).", "r²SCAN single point, 85 runs: from 11 s (24 atoms, 32 k-points) to 30 s (48 atoms, 16 k-points) on 16 vCPUs, summing to 31 min.", "r²SCAN DFPT permittivity and Born charges with their ground state (24 atoms, 18 k-points, further k-points of its own for the field's response): 27 s on 16 vCPUs (AMD EPYC).", "phonopy, phonon spectrum and thermal properties from given force constants (24 atoms): 7 s on 4 vCPUs (Intel Xeon).", "phonopy, phonon density of states from given force constants (24 atoms): 2 s on 4 vCPUs (Intel Xeon).", "phonopy, phonon dispersion from given force constants (24 atoms): 2 s on 4 vCPUs (Intel Xeon).", "Together these used 8.3 vCPU-hours."]}}